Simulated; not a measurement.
{"formula": "TiMnCo2Pt2Al2", "space_group": "P-4m2", "property": "optical response and colour of a metal", "method": {"name": "r²SCAN", "program": "dft", "known_error": "In our tests on 21 metals, its reflectance near 633 nm missed the measured one by 4 percentage points in the median, but by 19 to 28 in copper, TiN and AuAl₂, and in an earlier test by 38 in VN."}, "notes": ["The spectrum is that of independent particles, without local fields or spin–orbit coupling. The free electrons' damping isn't calculated, but taken as 0.1 eV. The transitions between bands are smeared by 0.1 eV, and their lifetimes, which would smooth peaks and dips, are left out.", "A reflectance is a flat surface's at normal incidence, and the colour is that of its mirror reflection in daylight. They and ε are means over polarisations. The film is free-standing and has that mean ε, and the sunlight is AM1.5G. The sphere is far smaller than the wavelength, and a value for a range is a mean over photon energy.", "These are the figures of the magnetic order that is given, and can change much with that order. The plasma energy and colour can be far off if the moments are false.", "The lowest plasmon is taken as the first energy at which ε₁ rises through zero with an ε₂ under 2, or under 5 if that zero is sharp. The strongest peak of energy loss can lie far higher. Over 8 eV ε₁ often grazes zero, so the plasmon can be many eV wide, and another zero could have counted. Its energy hasn't been tested against measurement.", "The remaining notes are on the crystal's structure and ground state.", "r²SCAN can give a metal moments that are too large, or that the real one lacks, and can choose the wrong order."], "structure": {"cell": {"a": 4.274, "c": 5.985}, "sites": [["Ti", "1a", 0, 0, 0], ["Mn", "1c", 0.5, 0.5, 0.5], ["Co", "2g", 0, 0.5, 0.2528], ["Pt", "2g", 0, 0.5, 0.7556], ["Al", "1b", 0.5, 0.5, 0], ["Al", "1d", 0, 0, 0.5]], "relaxed_in": "r²SCAN", "starting_structure": "a calculated one from the Open Quantum Materials Database"}, "values": {"unscreened_plasma_energy_of_free_electrons_eV": 3.42, "least_unscreened_plasma_energy_over_polarisations_eV": 3.06, "polarisation_of_plasmon_and_onset": "across c", "lowest_plasmon_eV": 17.52, "interband_onset_eV": null, "reflectance_percent": {"450 nm": 54, "550 nm": 53, "633 nm": 50, "650 nm": 49}, "permittivity_at_633_nm": {"ε1": 19, "ε2": 20}, "interband_ε2": {"0.5 eV": 25, "0.75 eV": 12, "1 eV": 7.1, "1.25 eV": 9.3, "1.5 eV": 14, "2 eV": 21, "3 eV": 19, "5 eV": 8.9}, "colour_CIELAB": {"L*": 78, "a*": -2, "b*": -2, "C*": 3}, "sunlight_absorbed_by_an_opaque_piece_percent": 51, "daylight_through_a_10_nm_film_percent": 17, "width_of_hyperbolic_range_eV": 0.0, "absorption_of_a_small_sphere_in_water_um2_per_um3": {"400 to 700 nm": 9.2, "700 to 1350 nm": 3.8}, "mean_interband_ε2_from_800_to_2500_nm": 12}, "ground_state": {"method": "r²SCAN", "program": "dft", "energy_above_hull_meV_per_atom": 0, "magnetic_order": "ferromagnetic"}, "notes_on_the_results": {"notes": ["The free electrons' plasma energy is 3.42 eV (3.6 across c and 3.1 along c). The plasmon is given for light polarised across c, where the crystal conducts best. That polarisation's ε₁ first rises through zero at 0.90 eV, but with an ε₂ of 7.2 that is too damped to count as a plasmon. The lowest zero that is sharp, or has little loss, is the plasmon at 17.52 eV.", "Up to 8 eV, the mean ε₂ of the transitions between bands has a local peak of 27 at 2.4 eV. For light polarised across c, the ε₂ of the transitions between bands is already over 1 at 0.3 eV, the lowest energy that is looked at, so no onset is given. A clear window, in which it stays under 1 just above the plasmon, is looked for only where the plasmon lies under 5 eV.", "Between 0.5 and 5 eV, a small sphere of it in water absorbs with its most prominent peak at 0.87 eV, where its cross-section for each volume is 9.4 μm² per μm³ and ε is −1.6 + 7.6i for the polarisation that absorbs most. By 5 eV that cross-section has risen further, to 47. The sphere's plasmon needs ε₁ near −3.5 and a small ε₂.", "From 2.96 eV to 3.42 eV, ε₁ is negative for one polarisation and positive for another, and that is the widest of several such stretches. But to count as hyperbolic it has to be larger in size than ε₂ in both, and no such range is 0.05 eV wide. Within that stretch it comes nearest at 3.36 eV, where ε is 0.29 + 17i across c and −0.89 + 16i along c."]}, "run_times": {"this_property": ["r²SCAN single point with independent-particle optics (8 atoms, 768 k-points, 384-point k-mesh for the optics, 122 bands, k·p interpolation between the k-points, spin-polarised): 2.8 min on 4 vCPUs (AMD EPYC)."]}}